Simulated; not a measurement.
{"formula": "Ca3CdF8", "space_group": "Pm-3m", "property": "refractive index and optical absorption", "method": {"name": "r²SCAN by independent particles, moved to HSE06's gap, without excitons, local fields, phonons or spin–orbit coupling", "program": "dft", "known_error": "In our tests on 54 crystals with direct gaps over 1.2 eV, it missed the refractive index measured below the gap by 3% on average, while Abbe numbers were about a quarter too high, and absorption near the edge was often only half the measured."}, "notes": ["The onsets rest on HSE06's gap, which is too narrow in such halides, and leave out excitons, which lower a real edge and so take back part of that error. In our tests on five, that gap lay from 1.5 eV under the measured edge of absorption to 0.3 above it.", "The remaining notes are on the crystal's structure and ground state.", "The gap of a halide in r²SCAN is typically 25 to 35% too narrow, by our tests."], "values": {"refractive_index_at_long_wavelengths": 1.49, "electronic_permittivity": 2.23, "refractive_index_at_589_nm": 1.5, "abbe_number": 93, "onset_of_direct_absorption_at_1_per_μm_eV": 7.93, "onset_above_band_gap_eV": 0.61, "onset_of_direct_absorption_at_10_per_μm_eV": 8.39, "direct_absorption_at_589_nm_per_μm": 0, "efficiency_of_an_ideal_solar_cell_0.5_μm_thick_by_direct_absorption_percent": 0.0}, "structure": {"cell": {"a": 5.427}, "sites": [["Ca", "3c", 0, 0.5, 0.5], ["Cd", "1a", 0, 0, 0], ["F", "8g", 0.2496, 0.2496, 0.2496]], "relaxed_in": "r²SCAN", "starting_structure": "a calculated one from the Alexandria database"}, "ground_state": {"method": "r²SCAN", "program": "dft", "energy_above_hull_meV_per_atom": 2, "magnetic_order": "none"}, "notes_on_the_results": {"notes": ["Every transition is moved up by 1.43 eV, which makes the least direct gap 7.52 eV, as in HSE06. The band gap in HSE06 is 7.32 eV, and without phonons nothing is absorbed between the two.", "The transition across r²SCAN's least direct gap, at Γ, is forbidden or nearly so: its Kane energy 2|p|²/m is under 0.01 eV. The first transition at that point whose mean Kane energy is 1 eV or more lies 0.41 eV higher.", "Direct absorption that is under 1 per μm, but can still matter in a thick piece, begins at the least direct gap of 7.52 eV.", "Up to 15 eV, the mean ε₂, smoothed by 0.1 eV, has 5 peaks, of which the lowest in energy and the most prominent are 0.90 at 9.3 eV, 3.2 at 12.4 eV, 3.2 at 13.4 eV and 2.5 at 14.3 eV."]}, "run_times": {"this_property": ["HSE06 single point (12 atoms, 32 k-points): 6 s on 16 vCPUs (Intel Xeon).", "r²SCAN single point with independent-particle optics (12 atoms, 5×5×5 k-mesh, 106 bands, k·p interpolation between the k-points): 28 s on 4 vCPUs (Intel Xeon).", "r²SCAN single point with independent-particle optics (12 atoms, 5×5×5 k-mesh, 1 k-point for the optics, 40 empty bands): 9 s on 4 vCPUs (Intel Xeon).", "Together these used 4.1 vCPU-minutes."]}}